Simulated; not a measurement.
{"step": "cyclo[C(CC)CCC(CH)CHCH]* → cyclo[C(C)CCC(CC)CHCH]* + H*", "face": "Ru(10-15)", "about": "Part of a network of reactions for the thermal atomic layer deposition of Ru on itself. The slab was cut from the crystal at rev-vdW-DF2's lattice (a = 2.711, c = 4.276 Å), and is 7.2 Å thick, with its lowest 50% of atoms held. It has narrow (0001) terraces, between steps of both close-packed sorts. In rev-vdW-DF2's tests of this slab with Cl, CO and an adatom, a finer k-mesh than the energies' moved an energy of adsorption by up to 0.01 eV (0.6%), a wider cell (where the site was the same) by 0.01 eV (0.6%), and more held layers by 0.13 eV (7.0%), where the percentages are of those energies' mean size.", "method": "Plane-wave PAW DFT in our DFT code. rev-vdW-DF2 made the structures and vibrations, from starts that learned potentials proposed, and r²SCAN+rVV10, optB88-vdW and RPBE are single points on those structures. optB88-vdW is close kin to rev-vdW-DF2, so their agreement shows little, and RPBE has no dispersion, so it binds large fragments too weakly. A star marks what is adsorbed. Each fragment is alone in its cell on a clean face, where a film that grows is crowded and rough. Energies are electronic, with no zero-point energy unless they say so. The slab is Ru80, with its lowest 40 atoms held, in a cell of 1.35 nm² by 22.5 Å, with a dipole correction. Its k-mesh is 2×2 shifted for structures and 3×3 for energies, which are extrapolated from a Gaussian smearing of 0.2 eV. Each energy had a search for lower electronic states. rev-vdW-DF2's also tested for a magnet, and the other methods have spin only where it found one. Wavenumbers are with the slab held still, so by the reduced mass the stretch of a bond to one of its atoms is too low, by up to about half where that atom is much the lighter. Reactants and products are each at their lowest found, and apart, from runs that aren't among those timed here. Atoms count as bonded within 1.22 times the sum of their covalent radii plus 0.1 Å, and hollows of different stacking aren't told apart.", "search": "The learned potential PET-MAD began 18 scans and 40 guesses with the bonds half made, and refined the lowest, which it also tried at 24 other places. Another learned potential climbed from 32 copies of the lowest tops. DFT tried 2 of the lowest paths, and a lower one may exist. Moves between sites and conformers are taken to be faster than the step. One calculator jumped between all these structures, which is the likely cause of any warning on its trajectory's energy.", "known_errors": ["Against 15 barriers of small molecules on Ru, Rh, Ir and NiAl, derived from measurements (three are those of functionals that match molecular beams, one of them RPBE), the mean absolute error was 0.41 eV (46% of the mean size) in rev-vdW-DF2, 0.50 (55%) in r²SCAN+rVV10, 0.35 (39%) in optB88-vdW and 0.16 (18%) in RPBE. On average rev-vdW-DF2 put the 7 from the gas 0.56 eV (77%) too low, the 5 splittings on the surface 0.29 eV (31%) too low and the 3 recombinations 0.28 eV (22%) too high. In rev-vdW-DF2, 29 differences between them of over 0.2 eV (0.87 on average) were 58% off, and 86% had the right sign. So rev-vdW-DF2 missed our pass mark (0.2 eV and 25%, with differences under 50% off and 85% right in sign). RPBE met it. Trends between faces are barely tested. No measured case had a halogen, a precursor or a large ligand, or was on Mo or a silicide.", "A random 162 steps were searched again on PET-MAD alone, about three times as hard and from another seed. In rev-vdW-DF2 its top was over 0.1 eV lower (about 14% of a typical barrier) in 24, and that much higher in 11. Only 10 of the lower ones were converged saddles that lead to the products, and those were at most 0.5 eV lower.", "As a test of the program alone, VASP made r²SCAN+rVV10 single points on the same structures for 1099 steps of smaller fragments without spin. Its barriers differed from our DFT code's by a mean 0.004 eV (0.6% of their mean size), and by at most 0.03."], "outcome": "The top is a saddle that was converged on DFT's forces, with a negative curvature along its mode. DFT relaxations from its two sides gave the structures before and after it. Those could stop at 0.05 eV/Å, so either may be a shelf and no true minimum.", "top_above_the_reactants_eV": {"rev-vdW-DF2": 0.84, "r²SCAN+rVV10": 0.81, "optB88-vdW": 0.92, "RPBE": 0.9, "range": "0.11 eV, 13% of their mean size (0.11 eV without RPBE)"}, "reaction_energy_eV": {"rev-vdW-DF2": 0.18, "r²SCAN+rVV10": 0.1, "optB88-vdW": 0.22, "RPBE": 0.19, "range": "0.12 eV, 70% of their mean size (0.12 eV without RPBE)", "signs": "agree"}, "rates": {"about": "By transition-state theory, at kT/h over the highest in free energy of the top and the two sides, with no tunnelling, diffusion or count of equivalent paths. Where two fragments meet, a constant is per site, and is to be multiplied by both coverages. The adsorbate's atoms vibrate harmonically on a rigid slab, with imaginary modes and those under 50 cm⁻¹ raised to that, which understates the entropy of what is loosely bound.", "°C": [200, 300, 400], "forward": {"rev-vdW-DF2_zero_point_change_to_the_top_eV": -0.15, "rev-vdW-DF2_prefactor_over_the_top_at_300_°C_per_s": "1.3e+13", "log10_rate_constant_per_s": {"rev-vdW-DF2": [5.7, 7.1, 8.0], "r²SCAN+rVV10": [6.0, 7.3, 8.2], "optB88-vdW": [4.9, 6.4, 7.4], "RPBE": [5.1, 6.6, 7.6], "range": [1.1, 0.9, 0.8], "range_without_RPBE": [1.1, 0.9, 0.8]}}, "backward": {"rev-vdW-DF2_zero_point_change_to_the_top_eV": -0.03, "rev-vdW-DF2_prefactor_over_the_top_at_300_°C_per_s": "7.2e+12", "log10_rate_constant_per_s": {"rev-vdW-DF2": [6.2, 7.4, 8.2], "r²SCAN+rVV10": [5.6, 6.9, 7.8], "optB88-vdW": [5.7, 7.0, 7.9], "RPBE": [5.7, 7.0, 7.9], "range": [0.6, 0.5, 0.4], "range_without_RPBE": [0.6, 0.5, 0.4]}}}, "in_rev-vdW-DF2": {"apart": {"cyclo[C(CC)CCC(CH)CHCH]*": "C to 3 Ru; C to 2 Ru (×4); C to 1 Ru (×2)", "cyclo[C(C)CCC(CC)CHCH]*": "C to 3 Ru; C to 2 Ru (×4); C to 1 Ru (×3)", "H*": "H to 2 Ru"}, "along_the_path": {"before": {"eV_against_the_top_on_the_structures_mesh": -0.84, "parting_C7–H8_Å": 1.1, "bonded": "C to 3 Ru; C to 2 Ru (×4); C to 1 Ru (×2)"}, "top": {"eV_against_the_top_on_the_structures_mesh": 0.0, "parting_C7–H8_Å": 1.52, "bonded": "C to 3 Ru; C to 2 Ru (×4); C to 1 Ru (×3); H to 1 Ru"}, "after": {"eV_against_the_top_on_the_structures_mesh": -0.35, "parting_C7–H8_Å": 2.26, "bonded": "C to 3 Ru (×2); C to 2 Ru (×3); C to 1 Ru (×3); H to 3 Ru"}}, "at_the_top": {"bonds_to_the_slab_Å": {"C1–Ru(s)": [2.0, 2.01, 2.16], "C2–Ru(s)": [2.06, 2.32], "C3–Ru(s)": [2.45], "C4–Ru(s)": [2.01, 2.38], "C5–Ru(s)": [2.13, 2.17], "C6–Ru(s)": [2.47], "C7–Ru(s)": [1.91, 2.12], "H8–Ru(s)": [1.75], "C9–Ru(s)": [2.19]}, "own_bonds_Å": {"C1–C2": 1.4, "C2–C3": 1.46, "C3–C4": 1.46, "C4–C5": 1.42, "C5–C6": 1.45, "C6–C7": 1.42, "C6–C9": 1.46, "C3–C11": 1.44, "C9–C11": 1.44}, "bader_charge_e": -1.87, "bader_charges_e": {"C1": -0.46, "C2": -0.3, "C3": -0.01, "C4": -0.28, "C5": -0.27, "C6": -0.04, "C7": -0.38, "C9": -0.12, "C11": -0.11}, "work_function_eV": {"clean": 4.87, "with_it": 4.6}, "d_band_centre_of_the_bonded_atoms_when_clean_eV": -1.47, "largest_move_of_a_slab_atom_Å": 0.18, "wavenumbers_cm-1": "895i 143 206 261 275 299 363 377 427 446 469 479 513 521 524 594 631 646 647 737 767 815 878 969 1032 1085 1186 1216 1242 1288 1299 1359 1378 1492 3069 3080", "structure_Å": "C1 0.00 0.00 0.00; C2 0.80 0.95 0.65; C3 0.44 2.28 1.11; C4 -0.70 2.98 0.50; C5 -0.85 4.39 0.56; C6 0.24 5.16 1.11; C7 0.41 6.47 0.57; H8 -1.01 6.90 0.25; C9 1.29 4.50 1.87; H10 1.88 5.08 2.59; C11 1.38 3.07 1.86; H12 2.09 2.57 2.52; Ru(s) 0.24 1.51 -1.52; Ru(s) 0.55 -1.22 -1.49; Ru(s) -1.90 -0.13 -0.64; Ru(s) 2.54 1.78 -0.07; Ru(s) -0.08 4.18 -1.46; Ru(s) -2.24 2.56 -0.71; Ru(s) -2.41 5.25 -0.61; Ru(s) 2.34 4.54 -0.05; Ru(s) -0.34 6.92 -1.37; Ru(s) 2.01 7.26 -0.12"}}, "run_times": ["a search for a fragment's poses with the learned potential PET-MAD (92 atoms): 788 s on 16 vCPUs (AMD EPYC).", "a search for a step's saddles with the learned potential PET-MAD (92 atoms): 754 s on 16 vCPUs (AMD EPYC).", "rev-vdW-DF2 search for a saddle and its ends in our DFT code, with the learned potential PET-MAD choosing the steps (92 atoms): 917 s on 16 vCPUs (AMD EPYC).", "rev-vdW-DF2 relaxation of a slab in our DFT code (80 atoms): 45 s on 16 vCPUs (AMD EPYC).", "rev-vdW-DF2 single point on a slab in our DFT code, with a search for lower electronic states, 3 runs (80 to 92 atoms): 29 to 1,500 s each on 16 vCPUs (AMD EPYC, Intel Xeon).", "r²SCAN+rVV10 single point on a slab in our DFT code, with a search for lower electronic states, 2 runs (80 to 92 atoms): 156 to 385 s each on 16 vCPUs (AMD EPYC, Intel Xeon).", "optB88-vdW single point on a slab in our DFT code, with a search for lower electronic states, 2 runs (80 to 92 atoms): 54 to 85 s each on 16 vCPUs (AMD EPYC, Intel Xeon).", "RPBE single point on a slab in our DFT code, with a search for lower electronic states, 2 runs (80 to 92 atoms): 37 to 61 s each on 16 vCPUs (AMD EPYC).", "searches for saddles and their ends with a learned potential, and not DFT (92 atoms): 15 s on one shared H100.", "rev-vdW-DF2 force constants of an adsorbate by finite differences in our DFT code, 2 runs (92 atoms): 1,136 to 2,298 s each on 16 vCPUs (Intel Xeon)."]}